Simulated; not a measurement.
{"formula": "Al2SbAs", "space_group": "P-4m2", "property": "a dopant's or impurity's charge states, levels and formation energy", "of": {"defect": "Br on As's site"}, "series": ["Guests on As's site in Al2SbAs (P-4m2)", "Br on As's site in different crystals"], "results": {"r²SCAN+rVV10": {"method": {"name": "r²SCAN+rVV10 supercell at one k-point, searched from several starting structures in PBEsol, corrected for its size, and set against HSE06's band edges, with the energies of the states that are stable or nearly so from a larger supercell of 96 atoms at four k-points", "program": "VASP 6.6.1 for the supercells and the alignment of the band edges, and our DFT code for the host's permittivities, gap in HSE06 and competing phases, with our own scripts for the search, the relaxations and the size correction", "known_error": "As it's run here, against 16 measured levels of s and p elements on a site (12 in Si or Ge), this method was 0.09 eV off on average, or 7% of the gap (34% at worst), where guessing mid-gap is 31% off. That passed our mark. It gave no value for 2 more. The tests of the method as it's run here weren't blind: the calculation, and our rules for which values count, were refined after results on those cases had been seen, though nothing was fitted to them. Formation energies were checked only for 8 interstitial 3d metals in Si, and were 0.43 eV (16%) from measured ones on average, and mostly too low.", "formation_energies": "They are VASP's, all lowered by 0.07 eV, which is our DFT code's difference from it on single points at a charge of +2, each with its own elements. That is because VASP's PAW files here are lighter."}, "values": {"host_band_gap_in_HSE06_eV": 1.33, "stable_charges": [2, 1, 0], "further_charges_may_be_stable": true, "transition_levels": [{"charges": "+2/+1", "above_valence_band_eV": 1.17, "below_conduction_band_eV": 0.16}, {"charges": "+1/0", "above_valence_band_eV": null, "below_conduction_band_eV": null}], "formation_energy_with_fermi_level_at_valence_band_top_eV": {"+2": 0.38, "+1": 1.55, "0": null}, "formation_energy_with_fermi_level_in_mid_gap_eV": 1.71, "growth_for_these_energies": {"favours_the_defect": "most", "chemical_potentials_from_elements_at_0_K_eV": {"Br": -1.66, "As": -1.22}, "in_equilibrium_with": ["the phases into which the crystal would decompose, in its place", "elemental Al", "solid AlAs from the Materials Project", "solid AlBr₃ (structure by analogy)"]}, "unpaired_electrons": {"+2": 0, "+1": 1}}, "bader_charges": {"method": "Bader's partition of r²SCAN+rVV10's density in our DFT code, on VASP's structures and spins, in units of e. They are usually much smaller than formal charges.", "by_the_cell's_charge": {"+2": {"guest": -0.86, "atom_that_it_replaces": -2.06, "nearest_neighbours": [{"element": "Al", "count": 4, "mean_charge": 1.94, "in_the_perfect_crystal": 1.99}]}, "+1": {"guest": -0.92, "atom_that_it_replaces": -2.06, "nearest_neighbours": [{"element": "Al", "count": 4, "mean_charge": 1.9, "in_the_perfect_crystal": 1.99}]}}}, "second_code": {"method": "Our DFT code repeated the stable states in r²SCAN+rVV10 as single points on VASP's structures and spins, with its own PAW files and its own energies of the elements. It then searched each for a lower electronic state, with the spin free and the atoms held. The structures, the band edges, any change in a larger supercell and any hydrogen-like estimate are taken from the first calculation, so those aren't checked.", "levels_above_valence_band": {"(+2/+1)": {"VASP_eV": 1.17, "dft_eV": 1.18, "difference_as_percent_of_the_gap": 0.8}}, "formation_energy_from_the_elements_in_mid_gap": {"VASP_eV": 1.33, "dft_eV": 1.26, "difference_as_percent": -5.0}, "search_by_charge": {"+2": "It found no state more than 0.05 eV lower.", "+1": "It found no state more than 0.05 eV lower."}}}, "HSE06": {"method": {"name": "HSE06 supercell at one k-point, with the atoms relaxed from where r²SCAN+rVV10 left them after a search in PBEsol, and corrected for its size, with r²SCAN+rVV10's changes of energy in a larger supercell of 96 atoms at four k-points", "program": "Our DFT code, after the semilocal runs in VASP 6.6.1, with our own scripts for the search, the relaxations and the size correction", "known_error": "As it's run here, against 18 measured levels of s and p elements on a site (13 in Si or Ge), this method was 0.08 eV off on average, or 9% of the gap (36% at worst), and mostly too high, where guessing mid-gap is 32% off. That passed our mark. The tests of the method as it's run here weren't blind: the calculation, and our rules for which values count, were refined after results on those cases had been seen, though nothing was fitted to them."}, "values": {"host_band_gap_eV": 1.34, "stable_charges": [2, 1, 0], "further_charges_may_be_stable": true, "transition_levels": [{"charges": "+2/+1", "above_valence_band_eV": 1.14, "below_conduction_band_eV": 0.21, "doubt": "One of its states may have a widely spread carrier, so it is less sure"}, {"charges": "+1/0", "above_valence_band_eV": null, "below_conduction_band_eV": null}]}}, "DD-RSH-CAM": {"method": {"name": "DD-RSH-CAM supercell at one k-point, with the atoms relaxed from where r²SCAN+rVV10 left them after a search in PBEsol, and corrected for its size, with r²SCAN+rVV10's changes of energy in a larger supercell of 96 atoms at four k-points", "program": "Our DFT code, after the semilocal runs in VASP 6.6.1, with our own scripts for the search, the relaxations and the size correction", "known_error": "As it's run here, against 16 measured levels of s and p elements on a site (13 in Si or Ge), this method was 0.10 eV off on average, or 10% of the gap (42% at worst), and mostly too high, where guessing mid-gap is 31% off. That passed our mark. It gave no value for 2 more. The tests of the method as it's run here weren't blind: the calculation, and our rules for which values count, were refined after results on those cases had been seen, though nothing was fitted to them."}, "values": {"host_band_gap_eV": 1.42, "stable_charges": [2, 1, 0], "further_charges_may_be_stable": true, "transition_levels": [{"charges": "+2/+1", "above_valence_band_eV": 1.13, "below_conduction_band_eV": 0.3, "doubt": "One of its states may have a widely spread carrier, so it is less sure"}, {"charges": "+1/0", "above_valence_band_eV": null, "below_conduction_band_eV": null}]}}}, "agreement": "The functionals r²SCAN+rVV10, HSE06 and DD-RSH-CAM agree that this defect can turn positive (a donor level), and that it is stable at a charge of +2, +1 and 0. A level counts here however deep it is, and needn't dope the crystal. Further charges may be stable in each. The one level that can be compared is (+2/+1): r²SCAN+rVV10, HSE06 and DD-RSH-CAM put it 88%, 85% and 80% of the way up their gaps, and differ by 8% of the gap. Levels that aren't settled in r²SCAN+rVV10, HSE06 and DD-RSH-CAM are left out of this comparison, and may differ more. These results aren't independent: the hybrids start from r²SCAN+rVV10's structures and spins, or from each other's, and try no other charge, and r²SCAN+rVV10 takes HSE06's band edges.", "formation_energy_from_the_elements_in_mid_gap": {"about": "The guest comes from its element at 0 K, and any atom that it replaces returns to its own, so no compound limits their chemical potentials. The Fermi level is in the middle of HSE06's gap, and each method has its own lowest charge there. The elements have r²SCAN's structures and magnetic orders in each method, but for weak moments and moves worth under 0.05 eV, and any change that r²SCAN found in a larger supercell is added in each. Unless it's noted otherwise, the r²SCAN and rev-vdW-DF2 values are VASP's, shifted by our DFT code's difference from it on single points in r²SCAN. The HSE06 value comes from the same code and supercells as its levels, with no dispersion forces. The rev-vdW-DF2 value comes from single points in VASP on r²SCAN's structures and spins, at each charge within 0.5 eV of the lowest in r²SCAN. HSE06's and rev-vdW-DF2's formation energies haven't been checked against measurements.", "r²SCAN+rVV10": {"program": "VASP, shifted towards our DFT code", "charge": 2, "energy_eV": 1.26}, "HSE06": {"program": "our DFT code", "charge": 2, "energy_eV": 1.33, "by_charge_with_fermi_level_at_valence_band_top_eV": {"+2": -0.01, "+1": 1.12}}, "rev-vdW-DF2": {"program": "VASP, shifted towards our DFT code", "charge": 2, "energy_eV": 1.17}, "agreement": {"on_the_sign": "they agree", "spread_eV": 0.16, "spread_as_percent_of_the_mean_size": 13}}, "explaining_quantities": {"about": "These are for the first supercell, and the charges that came out stable, except those whose energy is only an estimate. Each functional relaxes from the last one's structure, and stops once it's predicted to gain under 8 meV more (16 in r²SCAN, after its first step), so distances may be a few hundredths of an Å off its own minimum, or still the last one's. One k-point can split bonds that should be equal, by as much as 6% for a soft centre in a narrow gap, and so a splitting of that size doesn't show a real distortion. A guest's move off its site may be false too. Orbitals are Kohn–Sham ones at the supercell's one k-point, which misses the band edges, and count from that functional's own valence-band top with no correction for the cell's charge, so they aren't transition levels. The nearest atoms needn't all be bonded.", "host_band_edges_on_r²SCAN+rVV10's_structure_with_the_mean_potentials_aligned": {"r²SCAN+rVV10": {"valence_band_top_eV": 0.0, "conduction_band_bottom_eV": 1.02}, "HSE06": {"valence_band_top_eV": -0.25, "conduction_band_bottom_eV": 1.08}}, "host_static_permittivity_in_r²SCAN_principal_values": [11.1, 11.1, 11.2], "r²SCAN+rVV10": {"moments_and_shares": "within VASP's atomic spheres", "nearest_atoms_of_the_replaced_atom_Å": {"Al": [2.49, 2.49, 2.49, 2.5]}, "by_charge": {"+2": {"no_atom_moved_in_this_functional": true, "nearest_atoms_Å": {"Al": [2.76, 2.83, 2.84, 2.87]}, "guest_off_its_site_Å": 0.03, "largest_move_of_a_host_atom_Å": 0.36, "the_cell's_moment_μB": 0, "highest_filled_orbital": {"eV": -0.42, "percent_on_the_guest": 0}, "lowest_empty_orbital": {"eV": 1.23, "percent_on_the_guest": 8}}, "+1": {"no_atom_moved_in_this_functional": true, "nearest_atoms_Å": {"Al": [2.75, 2.79, 2.82, 2.82]}, "guest_off_its_site_Å": 0.02, "largest_move_of_a_host_atom_Å": 0.32, "the_cell's_moment_μB": 1, "moment_on_the_guest_μB": 0.01, "highest_filled_orbital": {"eV": 1.12, "percent_on_the_guest": 9}, "lowest_empty_orbital": {"eV": 1.32, "percent_on_the_guest": 7}}}}, "HSE06": {"moments_and_shares": "Hirshfeld's and Voronoi's, in our DFT code", "nearest_atoms_of_the_replaced_atom_Å": {"Al": [2.5, 2.5, 2.5, 2.5]}, "by_charge": {"+2": {"nearest_atoms_Å": {"Al": [2.78, 2.83, 2.85, 2.88]}, "guest_off_its_site_Å": 0.02, "largest_move_of_a_host_atom_Å": 0.37, "the_cell's_moment_μB": 0, "highest_filled_orbital": {"eV": -0.46, "percent_on_the_guest": 0}, "lowest_empty_orbital": {"eV": 1.59, "percent_on_the_guest": 6}}, "+1": {"nearest_atoms_Å": {"Al": [2.76, 2.79, 2.82, 2.83]}, "guest_off_its_site_Å": 0.02, "largest_move_of_a_host_atom_Å": 0.33, "the_cell's_moment_μB": 1, "moment_on_the_guest_μB": 0.07, "highest_filled_orbital": {"eV": 1.29, "percent_on_the_guest": 7}, "lowest_empty_orbital": {"eV": 1.67, "percent_on_the_guest": 5}}}}, "DD-RSH-CAM": {"moments_and_shares": "Hirshfeld's and Voronoi's, in our DFT code", "nearest_atoms_of_the_replaced_atom_Å": {"Al": [2.5, 2.5, 2.5, 2.5]}, "by_charge": {"+2": {"nearest_atoms_Å": {"Al": [2.77, 2.83, 2.85, 2.87]}, "guest_off_its_site_Å": 0.02, "largest_move_of_a_host_atom_Å": 0.36, "the_cell's_moment_μB": 0, "highest_filled_orbital": {"eV": -0.46, "percent_on_the_guest": 0}, "lowest_empty_orbital": {"eV": 1.65, "percent_on_the_guest": 6}}, "+1": {"no_atom_moved_in_this_functional": true, "nearest_atoms_Å": {"Al": [2.75, 2.79, 2.82, 2.83]}, "guest_off_its_site_Å": 0.02, "largest_move_of_a_host_atom_Å": 0.32, "the_cell's_moment_μB": 1, "moment_on_the_guest_μB": 0.06, "highest_filled_orbital": {"eV": 1.22, "percent_on_the_guest": 6}, "lowest_empty_orbital": {"eV": 1.74, "percent_on_the_guest": 5}}}}}, "structure": {"host": {"relaxed_in": "r²SCAN+rVV10", "relaxed_by": "our DFT code", "cell": {"a": 4.179, "c": 5.918}, "sites": [["Al", "2g", 0, 0.5, 0.2691], ["Sb", "1a", 0, 0, 0], ["As", "1c", 0.5, 0.5, 0.5]], "starting_structure": "an ordered model of a disordered alloy, made by putting other elements into a structure from the Materials Project or the Crystallography Open Database and relaxing it with the learned potential PET-OMat"}, "defect_in_r²SCAN+rVV10": {"supercell_vectors_Å": [[-4.179, -8.358, -5.918], [4.179, -8.358, 5.918], [-8.358, 4.179, 5.918]], "the_16_nearest_atoms_from_the_guest_by_charge_Å": {"+2": [["Al", 2.33, -0.01, -1.48], ["Al", -0.03, 2.36, 1.55], ["Al", -2.4, 0.0, -1.52], ["Al", -0.02, -2.41, 1.56], ["Sb", 2.05, 2.12, -2.94], ["Sb", 2.05, -2.14, -2.94], ["Sb", 2.12, 2.05, 2.99], ["Sb", -2.09, 2.14, -2.95], ["Sb", -2.09, -2.14, -2.95], ["Sb", 2.13, -2.08, 2.98], ["As", 4.22, -0.02, 0.07], ["Sb", -2.17, 2.05, 2.98], ["Sb", -2.16, -2.09, 2.97], ["As", -0.03, 4.23, -0.02], ["As", 0.0, -4.26, -0.03], ["As", -4.26, -0.01, 0.06]], "+1": [["Al", 2.33, 0.0, -1.46], ["Al", -0.02, 2.35, 1.5], ["Al", -2.39, -0.01, -1.49], ["Al", -0.01, -2.39, 1.51], ["Sb", 2.07, 2.11, -2.94], ["Sb", 2.06, -2.12, -2.94], ["Sb", -2.1, 2.12, -2.95], ["Sb", 2.1, 2.07, 2.99], ["Sb", -2.1, -2.13, -2.95], ["Sb", 2.11, -2.09, 2.98], ["Sb", -2.14, 2.06, 2.99], ["Sb", -2.13, -2.09, 2.98], ["As", -0.02, 4.23, -0.03], ["As", 4.23, -0.01, 0.07], ["As", 0.01, -4.26, -0.04], ["As", -4.27, -0.01, 0.06]]}}}, "notes": {"on all the methods": ["Charges from +2 to 0 were calculated, in a supercell of 48 atoms whose images lie 11.1 Å apart. There, at one mean-value k-point, away from Γ, VASP relaxed 47 defect structures with PBEsol, and then, with r²SCAN+rVV10, the best at each charge that the defect held. A relaxation stops, often at its first step in the second functional, once it is predicted to gain under 4 meV more in the first or 8 meV in the second (16 after its first step), and that gain is counted. One that runs out of steps may have up to 50 meV left. The size correction (after Kumagai and Oba) uses a static permittivity of 11.1 to 11.2 by axis. Of the structures in PBEsol, 36 began from random distortions, at charges of +2, +1 and 0. Where PBEsol left other forms near the best there, the lowest few were relaxed in r²SCAN+rVV10 too. That stage found no clearly lower state that is counted. Since the first supercell's size can decide between close structures, two more of them, at charges of +2 and +1, were relaxed in r²SCAN+rVV10 in a larger one too. No clearly lower state came of that.", "Only the nearest neighbours are listed, so longer bonds may be left out.", "Every value leaves out spin–orbit coupling, which in r²SCAN+rVV10 narrows the host's gap by 0.17 eV (17%).", "The host was relaxed with its symmetry kept. On a coarser k-mesh that both codes took, VASP's gap with the supercell's PAW files differs from our DFT code's in HSE06 by +0.025 eV (+1.9%), and in DD-RSH-CAM by +0.101 eV (+7.2%). The conduction-band bottom is set by our DFT code's gap, so depths below it from VASP's cells would change by as much against VASP's own.", "DD-RSH-CAM's share of exact exchange comes from the electronic permittivity in r²SCAN, and wasn't made self-consistent. Fitted to the screening in the random-phase approximation on r²SCAN's bands, its inverse range is 1.17 Å⁻¹.", "The search can still miss a lower structure. In 91 settled defects of a random sample, twelve further random starting structures at each charge that they held lowered the least energy at some Fermi level by over 0.1 eV in 11, in r²SCAN's first supercell. The median of those falls was 0.4 eV (17% of the gap), and the largest 1.9 eV. Counting unstable charges too, 27 of 424 states fell by over 0.1 eV. This record's values include no such further random structures.", "To scale any error here, 0.1 eV is 7.5% of this crystal's gap in HSE06. The tests and other runs of ours that the methods' notes cite mostly used earlier builds of the programs."], "on r²SCAN+rVV10": ["Aligned by the mean electrostatic potential, HSE06's valence-band top lies 0.25 eV below r²SCAN+rVV10's, and its conduction-band bottom 0.06 eV above r²SCAN+rVV10's, whose gap is 1.02 eV with the supercell's settings. Unless it is said below, a deep level stays put while those edges move, so its depth changes by that edge's shift.", "With r²SCAN+rVV10, VASP also relaxed the states that are stable or nearly so in a larger supercell, of 96 atoms whose images lie 14.5 Å apart, and corrected them likewise. That changed their energies by −0.02 eV at +2, +0.03 eV at +1 and +0.10 eV at 0. In that cell they and the perfect crystal were last relaxed with four k-points in place of one, which by itself changed their energies by up to 0.01 eV, except that a state with a trapped or a widely spread carrier kept one, and takes that change from a state without it. The results include those changes, while the structures and the relaxation that follows a capture are the first cell's. Any other charge takes the change of the nearest one that was repeated. Counting from the valence-band top, the first cell alone gave (+2/+1) at 1.12 eV; (+1/0) not settled.", "The level (+1/0) isn't given: a further electron may well be held like the one before it, but this method can't show how deeply. It isn't known whether the defect can turn negative. At a charge of +1 the electron has a wide orbital made of the band's own states, so that electron's energy is counted from the conduction-band bottom, and moves with it from r²SCAN to HSE06.", "At a charge of +2, it has 4 Al at 2.76 to 2.87 Å, where As had 4 Al at 2.50 Å. At a charge of +1, with one unpaired electron and 46% of the atoms' spin on four Al, it has 4 Al at 2.75 to 2.82 Å, where As had 4 Al at 2.50 Å.", "These energies put the crystal 37 meV per atom above its competing phases of other formulas, so it is taken as level with them, which narrows the chemical potentials' range or fixes them.", "The following capture's numbers are only for information, and aren't settled, since a carrier has a wide orbital, which so small a cell confines. At a charge of +1 the defect can capture a hole from the valence-band top, which frees 1.17 eV. The atoms then move, by 0.9 amu^½ Å in mass-weighted distance, and give 0.07 eV to phonons, so the emission peaks at 1.10 eV. Of that relaxation, 0.03 eV is the correction for the cell's size, mostly for the ions' polarisation beyond it. The motion and its forces are only those within the cell. They relax too little within the cell for the phonons' energy to be told from noise, but by a classical estimate the band is 0.14 eV wide at half its height at 300 K. As it came, that energy is 33 meV, for a Huang–Rhys factor of 2.2, which is only for information. The two states' parabolas cross 4.3 eV up, which is the classical barrier to capture without light. Any error in HSE06's gap passes into these energies.", "These further numbers aren't settled. By r²SCAN+rVV10's own states, at +2, +1 and 0, (+1/0) lies 0.19 eV inside the conduction band. A carrier in a wide orbital is counted from its band edge there, and moves with it from r²SCAN to HSE06. The energy of so spread an electron depends on the cell. At its one k-point, the perfect crystal's lowest empty level lies 0.46 eV above the conduction-band bottom.", "These numbers aren't settled, and are only for information. With the Fermi level at the valence-band top, the formation energy came out at 2.86 eV or less at a charge of 0. A bound isn't a run's energy, but that of the next charge with a weakly bound carrier added.", "Br₂ is taken as no richer than at 1000 K and 1 bar, and all else is at 0 K.", "The chemical potentials rest on energies at 0 K in r²SCAN+rVV10, by our DFT code, of the elements, the host and any competing phases, each relaxed within its symmetry and searched for lower magnetic states in small cells. Those phases were picked from lists of known and predicted crystals by earlier calculations and learned potentials' estimates, so one may have been missed. Unmeasured cells that seem to be only the host with a little of the guest weren't counted."], "on HSE06": ["Our DFT code then relaxed the perfect cell and five of the defect's structures in HSE06, on the same lattice but without dispersion forces. The perfect cell's atoms moved by up to 0.01 Å, which gained 0.01 eV, and the defect's structures were given the same moves beforehand. The valence-band top and the gap of 1.34 eV are HSE06's by our DFT code for the crystal's own cell, whose atoms were relaxed likewise, but on a k-mesh and with its symmetry kept. That widened the gap by 0.01 eV.", "A carrier is widely spread in the hybrid. Such an electron's level is less sure.", "At each structure's end our DFT code searched for a lower electronic state, with the net spin free. The atoms were held in that search, so it can miss a state that is lower only once they have moved. At a charge of 0 the state that counts is that search's, with opposed moments and no net spin, and lies 0.10 eV below the state with two unpaired electrons from which the search began, which is part of its gain on relaxing.", "With r²SCAN+rVV10, VASP also relaxed the states that are stable or nearly so in a larger supercell, of 96 atoms whose images lie 14.5 Å apart, and corrected them likewise. That changed their energies by −0.02 eV at +2, +0.03 eV at +1 and +0.10 eV at 0. In that cell they and the perfect crystal were last relaxed with four k-points in place of one, which by itself changed their energies by up to 0.01 eV, except that a state with a trapped or a widely spread carrier kept one, and takes that change from a state without it. HSE06 wasn't run in that cell, and its energies at those charges are given the same changes. Any other charge takes the change of the nearest one that was repeated.", "As the Fermi level rises through the gap, the defect's charge goes from +2 to +1, then 0. (+2/+1) lies 1.14 eV above the valence-band top and 0.21 eV below the conduction-band bottom. (+1/0) isn't settled: at a charge of 0, a further electron may well be held like the one before it, but this method can't show by how much. It isn't known whether the defect can turn negative.", "Counting from the valence-band top, the study from r²SCAN+rVV10's energies, in HSE06's gap of 1.33 eV on r²SCAN's structure, has (+2/+1) at 1.17 eV; (+1/0) not settled.", "At a charge of +2, it has 4 Al at 2.78 to 2.88 Å, where As had 4 Al at 2.50 Å. At a charge of +1, with one unpaired electron and 38% of the atoms' spin on four Al and one Br, it has 4 Al at 2.76 to 2.83 Å, where As had 4 Al at 2.50 Å.", "At a charge of 0 it can rearrange, but the best such structure that was found misses being stable by 0.18 eV where it comes nearest: it has 3 Al at 2.53 to 2.99 Å, where As had 4 Al at 2.50 Å (of which 1 Al is now 3.10 Å away), and lies 0.5 Å off the site.", "The defect's own relaxation in HSE06 gained 0.01 eV at +2, 0.01 eV at +1 and 0.11 eV at 0. At a charge of +1 a carrier has a wide orbital, which in so small a cell gains up to 0.11 eV too much by exchange with itself, so it may be bound that much less.", "The following capture's numbers are only for information, and aren't settled, since a carrier has a wide orbital, which so small a cell confines. At a charge of +1 the defect can capture a hole from the valence-band top, which frees 1.14 eV. The atoms then move, by 0.9 amu^½ Å in mass-weighted distance, and give 0.08 eV to phonons, so the emission peaks at 1.06 eV. Of that relaxation, 0.04 eV is the correction for the cell's size, mostly for the ions' polarisation beyond it. The motion and its forces are only those within the cell. They relax too little within the cell for the phonons' energy to be told from noise, but by a classical estimate the band is 0.15 eV wide at half its height at 300 K. As it came, that energy is 32 meV, for a Huang–Rhys factor of 2.5, which is only for information. The two states' parabolas cross 3.5 eV up, which is the classical barrier to capture without light. Any error in HSE06's gap passes into these energies.", "These further numbers aren't settled. Another state at a charge of 0 isn't counted, since a carrier has a wide orbital, which in so small a cell gains too much by exchange with itself. If it is counted, then by HSE06's own states, at +2, +1 and 0, (+1/0) lies 0.15 eV inside the conduction band. The energy of so spread an electron depends on the cell. At its one k-point, the perfect crystal's lowest empty level lies 0.49 eV above the conduction-band bottom, and the electron gains up to 0.11 eV by exchange with itself."], "on DD-RSH-CAM": ["Our DFT code then relaxed the perfect cell and five of the defect's structures in DD-RSH-CAM, on the same lattice but without dispersion forces. The perfect cell's atoms moved by up to 0.01 Å, which gained 0.00 eV, and the defect's structures were given the same moves beforehand. The valence-band top and the gap of 1.42 eV are DD-RSH-CAM's by our DFT code for the crystal's own cell, whose atoms were relaxed likewise, but on a k-mesh and with its symmetry kept. That widened the gap by 0.01 eV. DD-RSH-CAM's share of exact exchange falls from 100% at short range to 11% at long range, which is the inverse of the crystal's electronic permittivity, and is half way between at 0.4 Å.", "A carrier is widely spread in the hybrid. Such an electron's level is less sure.", "At each structure's end our DFT code searched for a lower electronic state, with the net spin free. The atoms were held in that search, so it can miss a state that is lower only once they have moved. At a charge of 0 the state that counts is that search's, with opposed moments and no net spin, and lies 0.10 eV below the state with two unpaired electrons from which the search began, which is part of its gain on relaxing.", "With r²SCAN+rVV10, VASP also relaxed the states that are stable or nearly so in a larger supercell, of 96 atoms whose images lie 14.5 Å apart, and corrected them likewise. That changed their energies by −0.02 eV at +2, +0.03 eV at +1 and +0.10 eV at 0. In that cell they and the perfect crystal were last relaxed with four k-points in place of one, which by itself changed their energies by up to 0.01 eV, except that a state with a trapped or a widely spread carrier kept one, and takes that change from a state without it. DD-RSH-CAM wasn't run in that cell, and its energies at those charges are given the same changes. Any other charge takes the change of the nearest one that was repeated.", "As the Fermi level rises through the gap, the defect's charge goes from +2 to +1, then 0. (+2/+1) lies 1.13 eV above the valence-band top and 0.30 eV below the conduction-band bottom. (+1/0) isn't settled: at a charge of 0, a further electron may well be held like the one before it, but this method can't show by how much. It isn't known whether the defect can turn negative.", "Counting from the valence-band top, the study from r²SCAN+rVV10's energies, in HSE06's gap of 1.3 eV, has (+2/+1) at 1.17 eV; (+1/0) not settled. That puts (+2/+1) 0.16 eV below HSE06's conduction-band bottom.", "At a charge of +2, it has 4 Al at 2.77 to 2.87 Å, where As had 4 Al at 2.50 Å. At a charge of +1, with one unpaired electron and 37% of the atoms' spin on four Al and one Br, it has 4 Al at 2.75 to 2.83 Å, where As had 4 Al at 2.50 Å.", "At a charge of 0 it can rearrange, but the best such structure that was found misses being stable by 0.11 eV where it comes nearest: it has 4 Al at 2.54 to 3.09 Å, where As had 4 Al at 2.50 Å, and lies 0.5 Å off the site.", "The defect's own relaxation in DD-RSH-CAM gained 0.00 eV at +2, 0.00 eV at +1 and 0.11 eV at 0. At a charge of +1 a carrier has a wide orbital, which in so small a cell gains up to 0.18 eV too much by exchange with itself, so it may be bound that much less.", "The following capture's numbers are only for information, and aren't settled, since a carrier has a wide orbital, which so small a cell confines. At a charge of +1 the defect can capture a hole from the valence-band top, which frees 1.13 eV. The atoms then move, by 0.8 amu^½ Å in mass-weighted distance, and give 0.07 eV to phonons, so the emission peaks at 1.06 eV. Of that relaxation, 0.04 eV is the correction for the cell's size, mostly for the ions' polarisation beyond it. The motion and its forces are only those within the cell. They relax too little within the cell for the phonons' energy to be told from noise, but by a classical estimate the band is 0.14 eV wide at half its height at 300 K. As it came, that energy is 32 meV, for a Huang–Rhys factor of 2.1, which is only for information. The two states' parabolas cross 4.2 eV up, which is the classical barrier to capture without light. Any error in DD-RSH-CAM's gap passes into these energies.", "These further numbers aren't settled. Another state at a charge of 0 isn't counted, since a carrier has a wide orbital, which in so small a cell gains too much by exchange with itself. If it is counted, then by DD-RSH-CAM's own states, at +2, +1 and 0, (+1/0) lies 0.05 eV inside the conduction band. The energy of so spread an electron depends on the cell. At its one k-point, the perfect crystal's lowest empty level lies 0.47 eV above the conduction-band bottom, and the electron gains up to 0.18 eV by exchange with itself."]}, "run_times": ["HSE06 single point, with a search for lower states, in our DFT code, 2 runs (48 atoms): 58 to 80 s each on 8 vCPUs (AMD EPYC, Intel Xeon).", "HSE06 relaxation, with a search for lower states, in our DFT code, 5 runs (48 atoms): 55 to 887 s each on 8 vCPUs (AMD EPYC, Intel Xeon).", "HSE06 band edges of the host in our DFT code (4 atoms): 5 s on 16 vCPUs (AMD EPYC).", "HSE06 relaxation of the host's own cell in our DFT code (4 atoms): 9 s on 8 vCPUs (AMD EPYC).", "HSE06 band edges of the host in our DFT code (4 atoms): 7 s on 8 vCPUs (AMD EPYC).", "DD-RSH-CAM single point, with a search for lower states, in our DFT code, 2 runs (48 atoms): 63 to 116 s each on 8 vCPUs (AMD EPYC).", "DD-RSH-CAM relaxation, with a search for lower states, in our DFT code, 5 runs (48 atoms): 111 to 424 s each on 8 vCPUs (AMD EPYC, Intel Xeon).", "DD-RSH-CAM band edges of the host in our DFT code (4 atoms): 6 s on 16 vCPUs (AMD EPYC).", "DD-RSH-CAM relaxation of the host's own cell in our DFT code (4 atoms): 16 s on 8 vCPUs (Intel Xeon).", "DD-RSH-CAM band edges of the host in our DFT code (4 atoms): 11 s on 8 vCPUs (AMD EPYC).", "HSE06 single point of a reference in our DFT code, 2 runs (2 to 4 atoms): 9 to 28 s each on 8 vCPUs (AMD EPYC).", "r²SCAN+rVV10 single point, with a search for lower states, in our DFT code, 3 runs (48 atoms): 30 to 120 s each on 8 vCPUs (AMD EPYC).", "r²SCAN+rVV10 single point of a reference in our DFT code, 2 runs (2 to 4 atoms): 3 to 8 s each on 8 vCPUs (AMD EPYC, Intel Xeon)."]}